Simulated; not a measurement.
{"formula": "K3Mg2ZnF9", "space_group": "P-3m1", "property": "effective masses", "method": {"name": "r²SCAN without spin–orbit coupling or phonons, as the bare bands' conductivity masses, averaged over each edge's carriers at 300 K", "program": "The DFT code and BoltzTraP2 26.3.1", "known_error": "We have no test on bands as narrow as its holes', whose masses depend strongly on the functional, and whose real carriers often hop as small polarons, while in our tests the electrons' masses of 12 semiconductors were 8% off HSE06's."}, "notes": ["A carrier's mass is the harmonic mean over directions.", "The distance to the next band is the least at one k-point, among the states within 0.1 eV of the edge.", "The remaining notes are on the crystal's structure and ground state.", "The gap of a halide in r²SCAN is typically 25 to 35% too narrow, by our tests."], "structure": {"cell": {"a": 5.66, "c": 6.934}, "sites": [["K", "1a", 0, 0, 0], ["K", "2d", "1/3", "2/3", 0.336], ["Mg", "2d", "1/3", "2/3", 0.8371], ["Zn", "1b", 0, 0, 0.5], ["F", "3e", 0.5, 0, 0], ["F", "6i", 0.1686, 0.8314, 0.6697]], "relaxed_in": "r²SCAN", "starting_structure": "a calculated one from the Alexandria database"}, "values": {"electron_mass_mₑ": 0.57, "electron_masses_by_direction_mₑ": {"in the ab plane": 0.56, "along c": 0.6}, "electron_density_of_states_mass_mₑ": 0.56, "effective_density_of_conduction_states_at_300_K_per_cm3": 1.1e+19, "conduction_bottom_at": "Γ", "distance_to_the_next_conduction_band_eV": 2.92, "hole_mass_mₑ": 10, "hole_masses_by_direction_mₑ": {"in the ab plane": 7.4, "along c": 39}, "hole_density_of_states_mass_mₑ": 21, "effective_density_of_valence_states_at_300_K_per_cm3": 2.4e+21, "valence_top_at": "A", "distance_to_the_next_valence_band_eV": 0.0}, "ground_state": {"method": "r²SCAN", "program": "dft", "energy_above_hull_meV_per_atom": 1, "magnetic_order": "none"}, "notes_on_the_results": {"notes": ["Two bands meet at the valence top, to within 5 meV."]}, "run_times": {"this_property": ["r²SCAN single point with band energies, 2 runs (15 atoms, 4×4×4 k-mesh): 6 s (bands at 1 k-point) and 24 s (bands at 38 k-points) on 4 vCPUs.", "r²SCAN single point with band energies, 4 runs (15 atoms, 4×4×4 k-mesh): from 8 s (bands at 224 k-points) to 11 s (bands at 320 k-points) on 16 vCPUs (Intel Xeon), summing to 37 s.", "BoltzTraP2, band interpolation and Boltzmann transport (15 atoms, 3 bands, 368 irreducible k-points): 6 s on 4 vCPUs (AMD EPYC).", "Together these used 12 vCPU-minutes."]}}